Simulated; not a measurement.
{"formula": "Ce3Ru4Al12", "space_group": "P6_3/mmc", "property": "magnetic ground state among collinear orders", "method": {"name": "r²SCAN", "program": "dft", "known_error": "On compounds of Ce, Yb and the actinides in our tests, it told rightly whether a magnet has a net moment or is an antiferromagnet in 29 of 41, and gave moments to 30 of 43 that have no magnetic order. Its competing phases and elements may have used any of our builds. Put on one zero, their energies agreed within 0.13 meV per atom in nine of ten, but about one magnetic run in fifty ended in another state."}, "notes": ["The moments are spins alone, and a site's is that within a sphere whose radius is about 0.4 of its atom's shortest bond.", "r²SCAN leaves the 4f electron of trivalent Ce at the Fermi level, which can make an insulator a metal. A partly filled 4f shell has several states in r²SCAN, and a calculation can end in one that is up to 0.1 eV per atom above the lowest.", "r²SCAN can give a metal moments that are too large, or that the real one lacks, and can choose the wrong order.", "The moment on Ce is the spin alone, without the orbital moment, which opposes the spin and is usually larger."], "caution": "Some of these results are doubtful; see the notes after them.", "structure": {"cell": {"a": 8.858, "c": 9.534}, "sites": [["Ce", "6h", 0.1935, 0.387, 0.25], ["Ru", "2a", 0, 0, 0], ["Ru", "6g", 0.5, 0, 0], ["Al", "2b", 0, 0, 0.25], ["Al", "4f", "1/3", "2/3", 0.0028], ["Al", "6h", 0.5618, 0.1236, 0.25], ["Al", "12k", 0.162, 0.324, 0.5777]], "relaxed_in": "r²SCAN", "starting_structure": "a measured one from the Crystallography Open Database"}, "values": {"magnetic_order": "antiferromagnetic", "kind_of_order_is_decided_in_this_method": true, "net_moment_μB_per_formula_unit": 0.0, "site_moments_μB": {"Ce": [0.63, -0.63]}, "list_of_orders": [{"order": "the ground state's order (spins opposed in none of the Ce–Ce pairs at 3.72 Å, none at 5.14 Å and all at 5.62 Å)", "energy_meV_per_magnetic_atom": -11.5}, {"order": "spins opposed in none of the Ce–Ce pairs at 3.72 Å, 2/3 at 5.14 Å and 2/3 at 5.62 Å", "energy_meV_per_magnetic_atom": -8.0}, {"order": "spins opposed in none of the Ce–Ce pairs at 3.72 Å, 2/3 at 5.14 Å and 1/3 at 5.62 Å", "energy_meV_per_magnetic_atom": -7.8}, {"order": "spins opposed in none of the Ce–Ce pairs at 3.72 Å, none at 5.14 Å and half at 5.62 Å", "energy_meV_per_magnetic_atom": -6.1}, {"order": "parallel spins", "energy_meV_per_magnetic_atom": 0}]}, "ground_state": {"method": "r²SCAN", "program": "dft", "energy_above_hull_meV_per_atom": 0}, "notes_on_the_results": {"notes": ["By their coarse meshes of k-points, the list's energies can be several meV off.", "Spins are parallel out to 5.14 Å, and opposed in all of the Ce–Ce pairs at 5.62 Å and in all at 6.73 Å. The spins form alternating (001) layers, 4.8 Å apart.", "This is the lowest state found from 14 collinear starts. The list's distances and energies, per Ce, are from rougher runs with fewer k-points, on the structure relaxed from parallel spins. With the full k-points, and relaxed only where that promised a gain, this state lies 10.3 meV per Ce below parallel spins. Relaxing this order promised next to no gain, so its structure is the one to which the parallel start relaxed. The list leaves out further states, from +1.8 up."]}}